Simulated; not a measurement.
{"formula": "Ge4Te3Se", "space_group": "P2/c", "property": "orbital make-up of the electronic states", "method": {"name": "r²SCAN+rVV10, with Löwdin's projections of the states", "program": "our DFT code", "known_error": "In our tests on 61 crystals, our DFT code and VASP agreed within 0.05 eV on a centre and 1 point on a share nine times in ten, but another choice of orbitals often changes a share by 10 to 60% of itself, and typically moves a centre by 0.1 eV, or by 0.3 for an early metal's d and 0.7 for a metal's p."}, "notes": ["Our DFT code projects the states on free atoms' orbitals, made orthogonal by Löwdin's method, and our own script averages over energy, so counts and shares are approximate.", "A shell's centre is the mean energy of the middle 80% of its filled states, over all its element's atoms, and its marks are the means around their 10% and 90% points. Its count includes its share of the bonds, so a formally empty shell has one too.", "Energies are from the valence-band top, and states are counted down to −17 eV. A shell may have gaps between its marks, so its centre is a mean and needn't be a level. Weight in a distant band can pull a mark far out, and the centre too.", "The shares of the highest filled and the lowest empty state are means over any states that are degenerate with them. Those within 0.3 eV can differ, since a flatter band nearby can outweigh that state.", "The rest of the states lies in shells that aren't named, such as most elements' outer s, or in no orbital, as between the atoms.", "These states are calculated without spin–orbit coupling, which would split Se 4p and Te 5p, and could mix or swap the make-up of the band edges.", "The remaining notes are on the crystal's structure and ground state.", "The ground state's two gaps alone don't show whether spin–orbit coupling has inverted the bands."], "caution": "The crystal's structure or ground state is in some doubt; see the notes after the results.", "values": {"filled_shells": {"Ge 4s": {"electrons_per_atom": 1.9, "centre_eV": -7.63, "lower_mark_eV": -11.3, "upper_mark_eV": -1.6}, "Ge 4p": {"electrons_per_atom": 2.1, "centre_eV": null, "lower_mark_eV": null, "upper_mark_eV": -1.6}, "Te 5s": {"electrons_per_atom": 1.8, "centre_eV": -11.66, "lower_mark_eV": -12.9, "upper_mark_eV": -6.8}, "Te 5p": {"electrons_per_atom": 4.1, "centre_eV": -3.33, "lower_mark_eV": -7.5, "upper_mark_eV": -1.1}, "Se 4p": {"electrons_per_atom": 4.3, "centre_eV": -3.64, "lower_mark_eV": -7.5, "upper_mark_eV": -1.4}}, "shares_within_0.3_eV_of_the_valence_band_top_percent": {"Te 5p": 42, "Ge 4s": 26, "Ge 4p": 18, "Se 4p": 9, "Te 5s": 1, "the rest": 3}, "shares_within_0.3_eV_of_the_conduction_band_bottom_percent": {"Ge 4p": 85, "Te 5s": 4, "Te 5p": 3, "Se 4p": 1, "Ge 4s": 1, "the rest": 5}, "shares_of_the_highest_filled_state_percent": {"Te 5p": 44, "Ge 4s": 34, "Se 4p": 12, "Ge 4p": 5, "Te 5s": 1, "the rest": 3}, "shares_of_the_lowest_empty_state_percent": {"Ge 4p": 94, "Te 5s": 1, "the rest": 5}}, "structure": {"cell": {"a": 7.178, "b": 8.523, "c": 7.197, "beta": 109.95}, "sites": [["Ge", "4g", 0.2473, 0.1483, 0.4917], ["Ge", "4g", 0.2679, 0.3413, 0.0157], ["Te", "2e", 0, 0.3722, 0.25], ["Te", "2e", 0, 0.8774, 0.25], ["Te", "2f", 0.5, 0.6231, 0.25], ["Se", "2f", 0.5, 0.1377, 0.25]], "relaxed_in": "r²SCAN+rVV10", "starting_structure": "a calculated one from the Alexandria database"}, "ground_state": {"method": "r²SCAN+rVV10", "program": "our DFT code", "energy_above_hull_meV_per_atom": 60, "magnetic_order": "none"}, "notes_on_the_results": {"notes": ["Part of Ge 4p lies far down, among the s bands, which pull its lower mark down to −11.2 eV, and can pull its centre too, which comes out at −4.23 eV, so neither is given as a value.", "The remaining notes are on the crystal's structure and ground state.", "In r²SCAN+rVV10, a gap as narrow as this crystal's is often half the real one, or less."]}, "run_times": {"this_property": ["Our DFT code, r²SCAN+rVV10 single point with density of states (16 atoms, 100 k-points, 504-point k-mesh for the density of states): 45 s on 16 vCPUs (AMD EPYC)."]}}